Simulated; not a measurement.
{"fragment": "N2", "formula": "N2", "face": "TaSi₂(10-12)", "about": "Part of a network of reactions for the thermal atomic layer deposition of TaSi2 on itself. The slab was cut from the crystal at rev-vdW-DF2's lattice (a = 4.800, c = 6.586 Å), and is 7.6 Å thick, with its lowest 52% of atoms held and Si outermost. In rev-vdW-DF2 it had the lowest surface energy of 24 endings of 6 low-index faces that aren't polar, each in its smallest cell, at chemical potentials midway between those of the film's equilibria with its two neighbouring solids. In rev-vdW-DF2's tests of this slab with Cl, CO and an adatom, a finer k-mesh than the energies' moved an energy of adsorption by up to 0.009 eV (0.6%), a wider cell (where the site was the same) by 0.01 eV (0.7%), and more held layers by 0.06 eV (3.8%), where the percentages are of those energies' mean size.", "method": "Plane-wave PAW DFT. rev-vdW-DF2 made the structures and vibrations, from starts that learned potentials proposed, and r²SCAN+rVV10, optB88-vdW and RPBE are single points on those structures. optB88-vdW is close kin to rev-vdW-DF2, so their agreement shows little, and RPBE has no dispersion, so it binds large fragments too weakly. A star marks what is adsorbed. Each fragment is alone in its cell on a clean face, where a film that grows is crowded and rough. Energies are electronic, with no zero-point energy unless they say so. The slab is Ta27Si60, with its lowest 45 atoms held, in a cell of 1.53 nm² by 25 Å, with a dipole correction. Its k-mesh is 2×2 shifted for structures and 3×3 shifted for energies, which are extrapolated from a Gaussian smearing of 0.2 eV. Each energy had a search for lower electronic states. rev-vdW-DF2's also tested for a magnet, and the other methods have spin only where it found one. Free molecules and solids were relaxed in rev-vdW-DF2 too, in cells and meshes of their own, and each method has one cutoff for them and the slab. Atoms count as bonded within 1.22 times the sum of their covalent radii plus 0.1 Å, and hollows of different stacking aren't told apart. Wavenumbers are with the slab held still, so by the reduced mass the stretch of a bond to one of its atoms is too low, by up to about half where that atom is much the lighter.", "search": "The learned potential PET-MAD relaxed 40 starts, which were made by docking it at random sites. It then tried 16 changes to the lowest. Another learned potential relaxed 48 more starts. DFT relaxed 4 of the proposed structures.", "known_errors": ["Against 9 binding energies of H, O and small molecules on Ru, Rh and Ir, derived from measurements, the mean absolute error was 0.33 eV (29% of the mean size) in rev-vdW-DF2, 0.49 (43%) in r²SCAN+rVV10, 0.33 (29%) in optB88-vdW and 0.29 (25%) in RPBE. In rev-vdW-DF2, all of them were too strong. RPBE's error is mostly that of NH₃ and two alkanes, which it binds too weakly or not at all. In rev-vdW-DF2, 7 differences between them of over 0.2 eV (0.61 on average) were 25% off, and 100% had the right sign. So rev-vdW-DF2 missed our pass mark (0.2 eV and 25%, with differences under 50% off and 85% right in sign). Trends between faces are barely tested. No measured case had a halogen, a precursor or a large ligand, or was on Mo or a compound.", "A random 75 early fragments were searched again, about three times as hard and from another seed. In rev-vdW-DF2 that found a state over 0.1 eV lower (3% of a mean formation energy) in 6 of them, by at most 0.8 eV. The larger ones among them had had about 50 to 65 starts on PET-MAD, where later ones have 112."], "adsorption_energy_eV": {"reaction": "N2(g) → N2*", "rev-vdW-DF2": -0.4, "r²SCAN+rVV10": -0.41, "optB88-vdW": -0.39, "RPBE": 0.02, "range": "0.43 eV, 141% of their mean size (0.02 eV without RPBE)", "signs": "too near zero to tell"}, "formation_energy_eV": {"reaction": "2 NH3(g) → N2* + 3 H2(g)", "rev-vdW-DF2": 1.29, "r²SCAN+rVV10": 1.58, "optB88-vdW": 1.16, "RPBE": 1.63, "range": "0.47 eV, 33% of their mean size (0.42 eV without RPBE)", "signs": "agree"}, "desorption": {"about": "Whole, by detailed balance with an ideal gas, assuming that every collision sticks with no barrier, on 15 sites a nm². It may react sooner. The adsorbate's atoms vibrate harmonically on a rigid slab, with imaginary modes and those under 50 cm⁻¹ raised to that, which understates the entropy of what is loosely bound.", "°C": [200, 300, 400], "rev-vdW-DF2_zero_point_change_on_adsorbing_eV": 0.06, "free_energy_of_adsorption_at_10_Pa_eV": {"rev-vdW-DF2": [0.72, 0.94, 1.16], "r²SCAN+rVV10": [0.7, 0.93, 1.15], "optB88-vdW": [0.73, 0.95, 1.17]}, "log10_rate_constant_per_s": {"rev-vdW-DF2": [11.8, 12.4, 12.8], "r²SCAN+rVV10": [11.7, 12.3, 12.7], "optB88-vdW": [11.9, 12.5, 12.9], "range": [0.2, 0.2, 0.2]}, "unbound_at_this_structure_or_too_weakly_bound_for_a_rate_in": ["RPBE"]}, "in_rev-vdW-DF2": {"bonded": "N to 1 Ta", "bonds_to_the_slab_Å": {"N1–Ta(s)": [2.18]}, "own_bonds_Å": {"N1–N2": 1.12}, "bader_charge_e": -0.29, "bader_charges_e": {"N1": -0.34, "N2": 0.05}, "work_function_eV": {"clean": 4.94, "with_it": 4.91}, "d_band_centre_of_the_bonded_atoms_when_clean_eV": 0.62, "largest_move_of_a_slab_atom_Å": 0.12, "wavenumbers_cm-1": "69 94 279 342 371 2127", "poses_and_their_eV_above_it_on_the_structures_mesh": [["N to 1 Ta", 0.0], ["N to 1 Si and 1 Ta; N to 2 Ta", 0.03], ["N to 1 Ta", 0.09], ["no bond to the slab", 0.3]], "structure_Å": "N1 0.00 0.00 1.50; N2 -0.03 0.11 2.61; Ta(s) 0.07 -0.24 -0.66"}, "run_times": ["a search for a fragment's poses with the learned potential PET-MAD (89 atoms): 236 s on 16 vCPUs (AMD EPYC).", "relaxations with a learned potential, and not DFT (89 atoms): 7 s on one shared H100.", "rev-vdW-DF2 relaxation of a slab, 5 runs (87 to 89 atoms): 36 to 420 s each on 16 vCPUs (AMD EPYC, Intel Xeon).", "rev-vdW-DF2 single point on a slab, with a search for lower electronic states, 4 runs (87 to 89 atoms): 24 to 878 s each on 16 vCPUs (AMD EPYC, Intel Xeon).", "r²SCAN+rVV10 single point on a slab, with a search for lower electronic states, 2 runs (87 to 89 atoms): 135 to 437 s each on 16 vCPUs (AMD EPYC).", "optB88-vdW single point on a slab, with a search for lower electronic states, 2 runs (87 to 89 atoms): 43 to 58 s each on 16 vCPUs (AMD EPYC).", "RPBE single point on a slab, with a search for lower electronic states, 2 runs (87 to 89 atoms): 48 to 179 s each on 16 vCPUs (AMD EPYC, Intel Xeon).", "rev-vdW-DF2 force constants of an adsorbate by finite differences in the DFT code (89 atoms): 273 s on 16 vCPUs (AMD EPYC)."]}